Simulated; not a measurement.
{"formula": "SrCo(CO3)2", "space_group": "P-1", "property": "altermagnetism and spin splitting", "method": {"name": "r²SCAN+U (U = 2.3 eV on Co)", "program": "dft", "known_error": "Its classing of a given order agreed with a second analysis for all 137 antiferromagnets in our tests, so it is as sure as the calculated order and structure."}, "notes": ["In the calculated order, spins are opposed in half of the Co–Co pairs at 4.91 Å and in all at 4.94 Å. The real crystal's pattern can be another.", "The remaining notes are on the crystal's structure and ground state.", "The crystal's structure is within 0.1 Å of space group R-3.", "In our tests on oxides, the gap in r²SCAN with a U missed measured ones by 0.5 eV on average, and was about as often too wide as too narrow.", "r²SCAN+U can choose the wrong magnetic order, or give one to a crystal that really has none.", "With a U, an order of the d orbitals can distort a crystal far more than it really does."], "structure": {"cell": {"a": 4.904, "b": 4.908, "c": 6.219, "alpha": 90.47, "beta": 112.91, "gamma": 119.58}, "sites": [["Sr", "1a", 0, 0, 0], ["Co", "1g", 0, 0.5, 0.5], ["C", "2i", 0.4783, 0.2378, 0.7183], ["O", "2i", 0.2352, 0.5293, 0.2756], ["O", "2i", 0.2485, 0.2903, 0.7236], ["O", "2i", 0.4325, 0.9569, 0.7242]], "relaxed_in": "r²SCAN+U (U = 2.3 eV on Co)", "starting_structure": "a guess, made by putting other elements into a known structure and scaling its cell"}, "values": {"is_altermagnet": false, "largest_spin_moment_within_a_sphere_μB": 2.65}, "ground_state": {"method": "r²SCAN+U", "program": "dft", "energy_above_hull_meV_per_atom": 26, "magnetic_order": "antiferromagnetic"}, "notes_on_the_results": {"notes": ["It isn't an altermagnet, since a translation takes one spin's atoms to the other's, which makes the two spins' bands the same at every k-point. None of the orders that were searched is one.", "The remaining notes are on the crystal's structure and ground state.", "The crystal's relaxation began in space group R-3 with 10 atoms in the primitive cell, and didn't keep that symmetry."]}}